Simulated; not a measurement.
{"formula": "Y6AuSe2S3", "space_group": "C2/m", "property": "orbital make-up of the electronic states", "method": {"name": "r²SCAN, with Löwdin's projections of the states", "program": "our DFT code", "known_error": "In our tests on 61 crystals, our DFT code and VASP agreed within 0.05 eV on a centre and 1 point on a share nine times in ten, but another choice of orbitals often changes a share by 10 to 60% of itself, and typically moves a centre by 0.1 eV, or by 0.3 for an early metal's d and 0.7 for a metal's p."}, "notes": ["Our DFT code projects the states on free atoms' orbitals, made orthogonal by Löwdin's method, and our own script averages over energy, so counts and shares are approximate.", "A shell's centre is the mean energy of the middle 80% of its filled states, over all its element's atoms, and its marks are the means around their 10% and 90% points. Its count includes its share of the bonds, so a formally empty shell has one too.", "Energies are from the Fermi level, and states are counted down to −12 eV, or −17 for Y 4d, Se 4p and S 3p. A shell may have gaps between its marks, so its centre is a mean and needn't be a level. Weight in a distant band can pull a mark far out, and the centre too.", "Densities of states are of both spins, and are converged to about 5%, except beside narrow peaks and in dips. Those at the Fermi level are averaged over about 0.1 eV, so beside a steep edge they take in its tail.", "The rest of the states lies in shells that aren't named, such as most elements' outer s, or in no orbital, as between the atoms. Most metals' empty p shells aren't projected on, so their neighbours' counts and shares take in part of that weight.", "The d shell of Y is wide enough to take in part of the neighbours' states, so its weight in the filled states and at the Fermi level can be too high.", "These states are calculated without spin–orbit coupling, which would split Au 5d and Se 4p."], "values": {"filled_shells": {"Y 4d": {"electrons_per_atom": 2.2, "centre_eV": null, "lower_mark_eV": null, "upper_mark_eV": -0.4}, "Au 5d": {"electrons_per_atom": 9.5, "centre_eV": -5.4, "lower_mark_eV": -5.8, "upper_mark_eV": -4.7}, "Se 4p": {"electrons_per_atom": 4.6, "centre_eV": -4.83, "lower_mark_eV": -6.1, "upper_mark_eV": -4.0}, "S 3p": {"electrons_per_atom": 4.7, "centre_eV": -5.34, "lower_mark_eV": -6.4, "upper_mark_eV": -4.4}}, "states_at_the_fermi_level_per_eV_per_atom": 0.37, "mean_states_per_eV_per_atom_in_ranges_from_the_fermi_level": {"−1.5 to 0 eV": 0.39, "−0.3 to 0 eV": 0.33, "0 to 0.3 eV": 0.36, "0 to 1.5 eV": 0.5}, "shares_at_the_fermi_level_percent": {"Y 4d": 76, "S 3p": 5, "Se 4p": 3, "Au 5d": 1, "the rest": 16}, "states_at_the_fermi_level_per_eV_per_atom_of_its_element": {"Y 4d": 0.56, "Au 5d": 0.05, "Se 4p": 0.059, "S 3p": 0.073}}, "structure": {"cell": {"a": 6.964, "b": 12.066, "c": 6.939, "beta": 109.5}, "sites": [["Y", "4i", 0.2421, 0, 0.7382], ["Y", "8j", 0.2497, 0.335, 0.7418], ["Au", "2a", 0, 0, 0], ["Se", "4g", 0, 0.3347, 0], ["S", "2d", 0, 0.5, 0.5], ["S", "4h", 0, 0.1712, 0.5]], "relaxed_in": "r²SCAN", "starting_structure": "a calculated one from the Alexandria database"}, "ground_state": {"method": "r²SCAN", "program": "our DFT code", "energy_above_hull_meV_per_atom": 8, "magnetic_order": "none"}, "notes_on_the_results": {"notes": ["Part of Y 4d lies far down, among the s bands, which pull its lower mark down to −9.7 eV, and can pull its centre too, which comes out at −3.39 eV, so neither is given as a value.", "Within 1.5 eV of the Fermi level the density of states, per eV and atom and averaged over about 0.1 eV, is highest (0.67) at −0.50 eV. It stays above half of that from −1.23 to −0.33 eV. Unaveraged, it is under 0.002, as in a gap or a very light band, from about −3.82 to −1.27 eV."]}, "run_times": {"this_property": ["Our DFT code, r²SCAN single point with density of states (12 atoms, 6×6×6 k-mesh, 1,440-point k-mesh for the density of states): 58 s on 16 vCPUs (AMD EPYC)."]}}